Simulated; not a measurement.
{"material": "amorphous SiO₂/largely crystalline HfO₂ with an oxide layer of 75% Al and 25% W", "family": "dipole layers between amorphous silica and largely crystalline hafnia", "design": {"dopant": "W", "codopant": "Al", "share": 75}, "added_cations_1e14_per_cm2": {"Al": 5.44, "W": 1.81}, "method": "Learned potentials made this structure. NEP89 quenched the two films, and PET-MAD relaxed them, and then, with every mass set to 25 u, melted the middle of the stack at 5000 K, held it at 3200 K for 4.5 ps, cooled it to 1400 K in 9 ps and then to 100 K, and relaxed it. r²SCAN at 500 eV (PAW, Γ point, dipole correction) then relaxed it for up to 12 steps, towards 0.12 eV/Å. Atoms tagged 0 stayed where the potentials put them, and those tagged 2 moved as one body. The undoped stacks' and crystalline oxides' values were calculated beforehand in the DFT code, with the same PAW files. A threshold shift is the vacuum step of a blank, which is the same stack with a layer of HfO₂, less this stack's.", "check_against_measurements": "This method missed its check: for six elements, differences between mean shifts were 0.32 V off, where 0.25 was allowed and predicting no change gives 0.44. That supports a large change's direction, and not its size. The other quantities are unchecked. Measured with Al alone, in other stacks: +40 mV for each 10¹⁴/cm² (Suarez-Segovia et al., IEEE Electron Device Letters), and +0.12 V for 0.56 nm of its oxide (Zheng et al., IEEE Transactions on Electron Devices, 2022). No measured shift was compared for W.", "limits": "There is no silicon channel, gate metal or fixed charge, and the layer was put at the interface by hand. The potentials have no explicit long-range electrostatics. PET-MAD's energies favour large dipoles more than r²SCAN's do, so it probably exaggerates differences between layers. The slab's free faces can set its gap. The melt's height is fixed by an assumed volume for each oxide, which the added thickness mostly repeats.", "note": "This is one small glass. Its step scatters from glass to glass by 0.6 to 1.2 V, depending on the layer, so only the mean of many is a prediction. A state's shares are as the DFT code divides it among the atoms, and another division would give other shares.", "zero_of_the_shifts": "The blank only adds HfO₂ to HfO₂, which should shift nothing, yet its vacuum step lies 0.26 ± 0.05 V from that of the stack with no layer, for an unknown cause. So the zero of these shifts is unsure by about that much, and those from the blank were mostly more negative than the measured ones.", "threshold_shift_of_all_cells_V": {"mean": 0.065, "standard_error": 0.077, "cells": 125, "mean_from_the_stack_with_no_layer": 0.329}, "r2SCAN": {"vacuum_step_hafnia_less_silica_eV": -1.799, "slab_gap_eV": 3.982, "highest_filled_state_shares": {"O": 0.95, "Si": 0.0, "Hf": 0.05, "W": 0.0, "Al": 0.0}, "lowest_empty_state_shares": {"O": 0.4, "Si": 0.0, "Hf": 0.06, "W": 0.53, "Al": 0.01}, "threshold_shift_V": 0.206, "largest_force_left_eV_per_angstrom": 0.086, "dopants": {"Al": {"effective_coordination_number": 4.25, "oxygen_bond_angstrom": 1.809, "share_of_its_oxygens_on_Si": 0.05, "share_of_its_oxygens_on_Hf": 0.81}, "W": {"effective_coordination_number": 3.92, "oxygen_bond_angstrom": 1.777, "share_of_its_oxygens_on_Si": 0.0, "share_of_its_oxygens_on_Hf": 0.5}}, "Si_O_Si_bridges": 47, "oxygens_on_one_Si": 2, "O_O_bonds": 0}, "structure_from_the_learned_potentials": {"cell_angstrom": [10.5, 10.5, 29.0], "elements": "O O O Si O O Si O O Si Si Si O O Si Si O Si O Si O Si Si Si O O Si O Si O O O Si Si O O Si O O Si O O Si O O O O O O O O O O Si O Si Si O O Si O O O O O O O O Si O O O O O O O Hf Hf Hf Hf Hf Hf O Hf O Hf O O O O Hf O Hf O O O Hf O O Hf O O O O O O Hf Hf O O O O Hf Hf O O O O O O O O O O Hf O O O O O Hf Hf Hf Hf O Hf O Hf O O O O O Hf W Al O O O Al O O O Al O O W O O Al Al O O O O Al O", "tags": "10010000100000111011110111110010001010000100001011110011000110000111010121122221211111121222112222112211111121212121211121222121221122221212122111111111111111111111111", "positions_angstrom": [[1.484, 10.272, 12.623], [1.394, 6.51, 7.425], [8.62, 4.161, 5.167], [0.468, 6.543, 10.978], [8.257, 10.079, 8.707], [5.277, 7.773, 5.639], [3.845, 8.242, 6.207], [9.301, 0.424, 6.606], [5.076, 8.37, 10.123], [4.896, 7.31, 8.918], [1.675, 0.043, 8.793], [8.517, 4.153, 8.295], [9.757, 8.275, 7.339], [2.667, 0.768, 7.756], [8.457, 9.997, 10.361], [7.077, 2.295, 11.016], [5.734, 2.426, 11.922], [6.628, 7.547, 6.493], [4.292, 5.952, 9.595], [2.755, 0.248, 11.783], [4.055, 2.275, 9.915], [7.393, 7.669, 12.356], [4.367, 3.67, 6.21], [4.625, 8.318, 11.69], [10.044, 9.986, 10.758], [8.046, 7.671, 13.828], [8.407, 5.008, 11.201], [0.592, 7.841, 11.947], [2.022, 5.938, 6.042], [6.277, 7.185, 8.06], [7.936, 8.643, 11.143], [3.202, 4.806, 6.076], [3.911, 0.792, 6.745], [8.727, 9.536, 7.256], [6.564, 2.581, 9.488], [3.847, 7.892, 7.811], [0.189, 9.416, 12.157], [3.892, 2.138, 5.787], [4.679, 3.568, 7.799], [0.535, 7.675, 8.145], [0.061, 2.708, 6.336], [3.12, 1.818, 19.78], [7.195, 4.681, 5.838], [7.486, 8.92, 6.425], [1.434, 8.998, 8.389], [0.747, 5.16, 5.325], [9.699, 9.7, 13.356], [3.81, 9.864, 5.964], [10.476, 7.08, 9.537], [7.744, 0.818, 11.017], [5.886, 8.149, 12.649], [3.176, 1.748, 12.247], [7.202, 4.192, 7.376], [10.064, 4.243, 5.987], [8.078, 3.455, 11.596], [3.438, 5.712, 10.977], [5.148, 2.332, 8.728], [7.341, 6.294, 5.776], [0.371, 0.977, 8.592], [4.206, 2.724, 11.468], [2.327, 0.135, 10.24], [2.702, 7.331, 5.453], [9.688, 4.899, 7.438], [8.979, 2.593, 8.412], [5.714, 4.137, 5.36], [1.842, 5.72, 10.752], [3.857, 4.297, 11.651], [8.264, 5.013, 9.602], [9.943, 1.676, 7.46], [3.713, 6.996, 11.926], [5.21, 1.019, 7.741], [3.943, 9.708, 12.065], [9.915, 0.828, 23.833], [9.627, 4.87, 16.498], [7.454, 4.075, 18.041], [1.166, 3.221, 21.817], [2.919, 4.638, 22.298], [1.166, 1.976, 23.405], [8.172, 7.22, 23.408], [7.657, 7.638, 15.746], [6.418, 4.64, 22.297], [8.144, 2.925, 19.689], [3.943, 7.493, 17.991], [4.076, 8.897, 16.662], [5.733, 0.557, 13.878], [9.921, 0.336, 18.516], [2.848, 7.037, 20.053], [8.177, 8.47, 21.825], [1.116, 6.832, 17.881], [1.168, 5.749, 22.018], [9.919, 9.885, 22.311], [1.17, 8.47, 21.824], [1.272, 2.874, 19.697], [9.909, 7.089, 19.828], [9.922, 8.517, 23.787], [2.917, 8.519, 23.781], [8.167, 1.974, 23.403], [2.916, 3.271, 23.773], [1.056, 1.582, 18.108], [7.892, 4.163, 16.117], [9.916, 3.27, 23.778], [4.667, 0.5, 22.014], [9.922, 9.636, 20.181], [8.2, 9.421, 18.121], [6.787, 9.73, 20.252], [2.712, 9.616, 20.136], [6.631, 0.232, 18.553], [2.91, 5.707, 18.47], [4.669, 5.753, 22.01], [0.81, 9.308, 18.077], [6.415, 3.27, 23.769], [2.947, 4.337, 20.151], [2.916, 9.887, 22.307], [8.073, 8.142, 19.715], [2.922, 6.076, 23.826], [6.24, 1.889, 19.666], [8.169, 0.497, 22.018], [9.662, 4.375, 19.97], [5.2, 3.235, 15.146], [4.768, 9.741, 18.699], [2.917, 0.83, 23.829], [5.801, 0.766, 16.687], [1.165, 0.498, 22.02], [4.665, 3.227, 21.814], [6.417, 9.888, 22.306], [6.537, 4.42, 20.245], [6.419, 6.077, 23.825], [3.186, 5.037, 16.363], [8.173, 3.221, 21.816], [8.17, 5.75, 22.014], [1.122, 8.202, 19.763], [4.718, 3.287, 19.695], [4.666, 1.976, 23.399], [4.67, 7.223, 23.404], [9.918, 6.075, 23.83], [9.919, 4.636, 22.302], [8.001, 6.588, 18.194], [1.169, 7.222, 23.409], [5.89, 8.452, 15.982], [6.42, 8.519, 23.778], [0.107, 0.357, 16.044], [4.668, 8.475, 21.822], [6.415, 0.83, 23.827], [9.979, 5.581, 18.355], [6.762, 0.952, 15.168], [4.448, 8.077, 19.793], [2.376, 2.303, 15.517], [9.913, 5.467, 11.59], [7.024, 5.786, 15.613], [6.519, 5.65, 18.862], [4.171, 2.738, 17.692], [7.967, 10.105, 15.334], [7.399, 6.119, 11.809], [1.625, 1.045, 16.518], [7.777, 2.458, 14.975], [6.111, 7.237, 19.711], [3.738, 3.366, 16.096], [9.946, 1.842, 19.969], [1.23, 4.383, 18.38], [3.273, 0.276, 18.934], [0.92, 8.178, 16.686], [2.394, 8.376, 15.798], [8.263, 1.496, 18.124], [9.814, 8.2, 15.914], [4.858, 5.04, 18.535], [9.7, 9.778, 15.044], [3.019, 0.156, 17.159]]}, "structure_after_r2SCAN": {"cell_angstrom": [10.5, 10.5, 29.0], "elements": "O O O Si O O Si O O Si Si Si O O Si Si O Si O Si O Si Si Si O O Si O Si O O O Si Si O O Si O O Si O O Si O O O O O O O O O O Si O Si Si O O Si O O O O O O O O Si O O O O O O O Hf Hf Hf Hf Hf Hf O Hf O Hf O O O O Hf O Hf O O O Hf O O Hf O O O O O O Hf Hf O O O O Hf Hf O O O O O O O O O O Hf O O O O O Hf Hf Hf Hf O Hf O Hf O O O O O Hf W Al O O O Al O O O Al O O W O O Al Al O O O O Al O", "tags": "10010000100000111011110111110010001010000100001011110011000110000111010121122221211111121222112222112211111121212121211121222121221122221212122111111111111111111111111", "positions_angstrom": [[1.407, 10.303, 12.634], [1.394, 6.51, 7.425], [8.62, 4.161, 5.167], [0.464, 6.528, 10.962], [8.257, 10.079, 8.707], [5.277, 7.773, 5.639], [3.845, 8.242, 6.207], [9.301, 0.424, 6.606], [5.034, 8.374, 10.127], [4.896, 7.31, 8.918], [1.675, 0.043, 8.793], [8.517, 4.153, 8.295], [9.757, 8.275, 7.339], [2.667, 0.768, 7.756], [8.425, 9.969, 10.364], [7.063, 2.276, 11.022], [5.724, 2.406, 11.939], [6.628, 7.547, 6.493], [4.289, 5.948, 9.586], [2.702, 0.233, 11.8], [4.057, 2.243, 9.912], [7.333, 7.611, 12.319], [4.367, 3.67, 6.21], [4.571, 8.292, 11.689], [10.001, 9.963, 10.786], [7.956, 7.506, 13.807], [8.384, 4.994, 11.192], [0.654, 7.831, 11.915], [2.022, 5.938, 6.042], [6.277, 7.185, 8.06], [7.904, 8.6, 11.129], [3.202, 4.806, 6.076], [3.911, 0.792, 6.745], [8.727, 9.536, 7.256], [6.556, 2.586, 9.498], [3.847, 7.892, 7.811], [0.162, 9.374, 12.163], [3.892, 2.138, 5.787], [4.679, 3.568, 7.799], [0.535, 7.675, 8.145], [0.061, 2.708, 6.336], [2.888, 1.402, 19.838], [7.195, 4.681, 5.838], [7.486, 8.92, 6.425], [1.434, 8.998, 8.389], [0.747, 5.16, 5.325], [9.656, 9.506, 13.378], [3.81, 9.864, 5.964], [10.467, 7.071, 9.528], [7.705, 0.787, 11.02], [5.845, 8.13, 12.63], [3.172, 1.721, 12.253], [7.202, 4.192, 7.376], [10.064, 4.243, 5.987], [8.078, 3.434, 11.587], [3.421, 5.683, 10.954], [5.148, 2.332, 8.728], [7.341, 6.294, 5.776], [0.371, 0.977, 8.592], [4.199, 2.694, 11.462], [2.302, 0.125, 10.252], [2.702, 7.331, 5.453], [9.688, 4.899, 7.438], [8.979, 2.593, 8.412], [5.714, 4.137, 5.36], [1.823, 5.681, 10.726], [3.84, 4.266, 11.622], [8.268, 5.009, 9.597], [9.943, 1.676, 7.46], [3.687, 6.954, 11.919], [5.21, 1.019, 7.741], [3.85, 9.652, 12.098], [9.67, 0.387, 23.883], [9.402, 4.463, 16.579], [7.187, 3.65, 18.069], [0.921, 2.78, 21.867], [2.674, 4.197, 22.348], [0.921, 1.534, 23.455], [7.927, 6.779, 23.458], [7.499, 7.332, 15.707], [6.173, 4.198, 22.348], [7.903, 2.496, 19.724], [3.751, 7.079, 18.038], [3.897, 8.505, 16.723], [5.755, 0.303, 13.815], [9.699, -0.085, 18.55], [2.644, 6.626, 20.104], [7.932, 8.028, 21.876], [0.92, 6.425, 17.925], [0.923, 5.308, 22.068], [9.674, 9.443, 22.361], [0.924, 8.029, 21.875], [1.028, 2.46, 19.742], [9.708, 6.662, 19.892], [9.677, 8.075, 23.837], [2.672, 8.077, 23.831], [7.922, 1.532, 23.453], [2.67, 2.83, 23.823], [0.836, 1.182, 18.153], [7.659, 3.818, 16.158], [9.671, 2.828, 23.828], [4.422, 0.059, 22.064], [9.678, 9.207, 20.22], [7.965, 8.973, 18.151], [6.566, 9.3, 20.291], [2.439, 9.225, 20.204], [6.397, -0.204, 18.596], [2.703, 5.295, 18.519], [4.424, 5.312, 22.06], [0.594, 8.889, 18.129], [6.17, 2.828, 23.819], [2.713, 3.917, 20.203], [2.67, 9.445, 22.357], [7.863, 7.713, 19.766], [2.677, 5.634, 23.876], [6.006, 1.458, 19.708], [7.924, 0.055, 22.069], [9.444, 3.93, 20.011], [5.135, 2.874, 15.285], [4.531, 9.312, 18.791], [2.672, 0.389, 23.879], [5.579, 0.26, 16.679], [0.92, 0.057, 22.07], [4.42, 2.785, 21.864], [6.172, 9.446, 22.356], [6.32, 3.988, 20.299], [6.174, 5.635, 23.875], [3.019, 4.595, 16.436], [7.928, 2.78, 21.867], [7.925, 5.308, 22.064], [0.907, 7.788, 19.811], [4.483, 2.856, 19.756], [4.421, 1.535, 23.449], [4.425, 6.781, 23.454], [9.673, 5.633, 23.88], [9.674, 4.195, 22.352], [7.792, 6.128, 18.312], [0.924, 6.78, 23.459], [5.707, 8.05, 16.025], [6.175, 8.077, 23.828], [-0.054, -0.044, 16.103], [4.423, 8.034, 21.872], [6.17, 0.388, 23.877], [9.782, 5.17, 18.419], [6.64, 0.578, 15.23], [4.245, 7.628, 19.842], [2.27, 1.867, 15.563], [9.872, 5.5, 11.602], [6.92, 5.477, 15.559], [6.302, 5.216, 18.929], [3.996, 2.295, 17.758], [7.835, 9.72, 15.395], [7.317, 6.074, 11.749], [1.452, 0.651, 16.578], [7.696, 2.052, 15.124], [5.893, 6.802, 19.78], [3.609, 2.944, 16.163], [9.71, 1.406, 20.007], [1.017, 3.976, 18.436], [3.04, -0.145, 19.009], [0.747, 7.777, 16.731], [2.226, 7.976, 15.852], [8.022, 1.056, 18.174], [9.663, 7.825, 15.928], [4.637, 4.618, 18.607], [9.564, 9.404, 15.06], [2.811, -0.254, 17.246]]}, "run_times": ["melt and quench of 2 cells with the learned potential PET-MAD, 64 runs (167 atoms): 2,477 to 5,431 s each on 4 vCPUs (AMD EPYC, Intel Xeon).", "r²SCAN relaxation, 128 runs (167 atoms): 90 to 1,024 s each on 16 vCPUs (AMD EPYC, Intel Xeon).", "HSE06 single point, 4 runs (167 atoms): 403 to 511 s each on 16 vCPUs (AMD EPYC)."]}